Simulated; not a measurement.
{"series": "Permittivity and gap: perovskite BaTiO₃ with 2 M for Ba and 1 Ba vacancy in 8 formula units, in the lowest arrangement found, stress-free", "what_changes": "M", "about": "These values are gathered from the members' own records, and the series may have further members that aren't given here. A pair of members is compared in the methods that have both. The methods disagree on it if two put it in opposite orders, each by more than any stated margin, and it's otherwise too close to tell if one is within that margin. Signs are counted likewise. A percentage is null where the mean size is within the margin. Agreement between methods doesn't show that they're right.", "quantities": [{"quantity": "1000 over the mean static permittivity", "methods_and_checks": ["DFT in VASP at 0 K, in small ordered cells, from structures that the learned potential PET-MAD proposed. Each functional has its own relaxations. A ferroelectric cell's permittivity is that of one frozen domain. So a dopant or strain that makes it more polar can lower it here, and yet raise it at room temperature, by bringing the Curie point nearer. No such permittivity has a check against measurements. Of the checks against measurements that bear on such cells, r²SCAN+rVV10 passed 2 and missed 3, as the members' records say. It missed the check of changes with doping and alloying. A doped cell is one arrangement in one shape of cell, either of which can decide the sign of a change."], "members": [{"member": "Gd", "note": "By formal charges, its ions' shifts give a polarisation in µC/cm² of 48.8 in r²SCAN+rVV10, 51 in PBEsol and 42.5 in the LDA. Its own record lists a doubt.", "r²SCAN+rVV10": 21.9, "PBEsol": 22.2, "LDA": 20.2}, {"member": "La", "note": "As the cell repeats, its added La atoms form endless rows of sites under 4 Å apart. By formal charges, its ions' shifts give a polarisation in µC/cm² of 16.7 in r²SCAN+rVV10, 16.9 in PBEsol and 6.9 in the LDA. Its own record lists a doubt.", "r²SCAN+rVV10": 7.0, "PBEsol": 6.5, "LDA": 1.0}, {"member": "Nd", "note": "As the cell repeats, its added Nd atoms form endless rows of sites under 4 Å apart. By formal charges, its ions' shifts give a polarisation in µC/cm² of 22.6 in r²SCAN+rVV10, 25.7 in PBEsol and 16.6 in the LDA. Its own record lists a doubt.", "r²SCAN+rVV10": 1.3, "PBEsol": 3.5, "LDA": 2.7}, {"member": "Y", "note": "By formal charges, its ions' shifts give a polarisation in µC/cm² of 52.9 in r²SCAN+rVV10, 54.8 in PBEsol and 46.8 in the LDA. Its own record lists a doubt.", "r²SCAN+rVV10": 24.6, "PBEsol": 24.6, "LDA": 22.8}], "agreement": {"margin": 0.4, "all methods": {"on_each_member's_sign": {"agree": 4, "disagree": 0}, "on_each_pair's_order": {"agree": 5, "disagree": 1}}, "PBEsol against r²SCAN+rVV10": {"on_each_member's_sign": {"agree": 4, "disagree": 0}, "on_each_pair's_order": {"agree": 6, "disagree": 0}, "mean_difference": 0.5, "mean_absolute_difference_as_percent_of_the_mean_size": 5.5, "mean_absolute_difference_in_changes_between_members_as_percent_of_their_mean_size": 9.9}, "LDA against r²SCAN+rVV10": {"on_each_member's_sign": {"agree": 4, "disagree": 0}, "on_each_pair's_order": {"agree": 5, "disagree": 1}, "mean_difference": -2.02, "mean_absolute_difference_as_percent_of_the_mean_size": 19.9, "mean_absolute_difference_in_changes_between_members_as_percent_of_their_mean_size": 26.3}}}, {"quantity": "the permittivity between fields of ±1 MV/cm along the most polarisable axis", "methods_and_checks": ["DFT in VASP at 0 K, in small ordered cells, from structures that the learned potential PET-MAD proposed. Each functional has its own relaxations. Of the checks against measurements that bear on such cells, r²SCAN+rVV10 passed none and missed 1, as the members' records say. A doped cell is one arrangement in one shape of cell, either of which can decide the sign of a change."], "members": [{"member": "Gd", "note": "Its own record lists a doubt.", "r²SCAN+rVV10": 58.9, "PBEsol": 57.8, "LDA": 62.9}, {"member": "La", "note": "As the cell repeats, its added La atoms form endless rows of sites under 4 Å apart. The field switches it in every functional. Its own record lists a doubt.", "r²SCAN+rVV10": 257.0, "PBEsol": 280.0, "LDA": 245.0}, {"member": "Nd", "note": "As the cell repeats, its added Nd atoms form endless rows of sites under 4 Å apart. Its own record lists a doubt.", "r²SCAN+rVV10": 206.0, "PBEsol": 183.0, "LDA": 204.0}, {"member": "Y", "note": "Its own record lists a doubt.", "r²SCAN+rVV10": 52.3, "PBEsol": 51.9, "LDA": 55.7}], "agreement": {"margin": 7.3, "all methods": {"on_each_member's_sign": {"agree": 4, "disagree": 0}, "on_each_pair's_order": {"agree": 5, "disagree": 0, "too_close_to_tell": 1}}, "PBEsol against r²SCAN+rVV10": {"on_each_member's_sign": {"agree": 4, "disagree": 0}, "on_each_pair's_order": {"agree": 5, "disagree": 0, "too_close_to_tell": 1}, "mean_difference": -0.375, "mean_absolute_difference_as_percent_of_the_mean_size": 8.3, "mean_absolute_difference_in_changes_between_members_as_percent_of_their_mean_size": 18.2}, "LDA against r²SCAN+rVV10": {"on_each_member's_sign": {"agree": 4, "disagree": 0}, "on_each_pair's_order": {"agree": 5, "disagree": 0, "too_close_to_tell": 1}, "mean_difference": -1.65, "mean_absolute_difference_as_percent_of_the_mean_size": 3.7, "mean_absolute_difference_in_changes_between_members_as_percent_of_their_mean_size": 7.0}}}, {"quantity": "the gap, in eV", "methods_and_checks": ["DFT in VASP at 0 K, in small ordered cells, from structures that the learned potential PET-MAD proposed. Each functional has its own relaxations, but for the hybrids and any G₀W₀, which are on the r²SCAN+rVV10 structures. Of the checks against measurements that bear on such cells, HSE06 passed 1 and missed none, as the members' records say. A doped cell is one arrangement in one shape of cell, either of which can decide the sign of a change."], "members": [{"member": "Gd", "note": "Its own record lists a doubt.", "r²SCAN+rVV10": 2.33, "PBEsol": 1.94, "LDA": 1.9, "HSE06": 3.49, "dielectric-dependent hybrid": 3.56}, {"member": "La", "note": "As the cell repeats, its added La atoms form endless rows of sites under 4 Å apart. Its own record lists a doubt.", "r²SCAN+rVV10": 2.52, "PBEsol": 2.12, "LDA": 2.0, "HSE06": 3.65, "dielectric-dependent hybrid": 3.56}, {"member": "Nd", "note": "As the cell repeats, its added Nd atoms form endless rows of sites under 4 Å apart. Its own record lists a doubt.", "r²SCAN+rVV10": 2.38, "PBEsol": 2.01, "LDA": 1.97, "HSE06": 3.5, "dielectric-dependent hybrid": 3.42}, {"member": "Y", "note": "Its own record lists a doubt.", "r²SCAN+rVV10": 2.34, "PBEsol": 1.94, "LDA": 1.9, "HSE06": 3.5, "dielectric-dependent hybrid": 3.59}], "agreement": {"margin": 0.02, "all methods": {"on_each_member's_sign": {"agree": 4, "disagree": 0}, "on_each_pair's_order": {"agree": 1, "disagree": 3, "too_close_to_tell": 2}}, "PBEsol against r²SCAN+rVV10": {"on_each_member's_sign": {"agree": 4, "disagree": 0}, "on_each_pair's_order": {"agree": 5, "disagree": 0, "too_close_to_tell": 1}, "mean_difference": -0.39, "mean_absolute_difference_as_percent_of_the_mean_size": 16.3, "mean_absolute_difference_in_changes_between_members_as_percent_of_their_mean_size": 16.4}, "LDA against r²SCAN+rVV10": {"on_each_member's_sign": {"agree": 4, "disagree": 0}, "on_each_pair's_order": {"agree": 5, "disagree": 0, "too_close_to_tell": 1}, "mean_difference": -0.45, "mean_absolute_difference_as_percent_of_the_mean_size": 18.8, "mean_absolute_difference_in_changes_between_members_as_percent_of_their_mean_size": 55.7}, "HSE06 against r²SCAN+rVV10": {"on_each_member's_sign": {"agree": 4, "disagree": 0}, "on_each_pair's_order": {"agree": 3, "disagree": 0, "too_close_to_tell": 3}, "mean_difference": 1.14, "mean_absolute_difference_as_percent_of_the_mean_size": 47.8, "mean_absolute_difference_in_changes_between_members_as_percent_of_their_mean_size": 24.6}, "dielectric-dependent hybrid against r²SCAN+rVV10": {"on_each_member's_sign": {"agree": 4, "disagree": 0}, "on_each_pair's_order": {"agree": 1, "disagree": 3, "too_close_to_tell": 2}, "mean_difference": 1.14, "mean_absolute_difference_as_percent_of_the_mean_size": 47.6, "mean_absolute_difference_in_changes_between_members_as_percent_of_their_mean_size": 134.4}}}]}